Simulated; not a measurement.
{"formula": "SrPtP2O7", "space_group": "Imma", "property": "relaxed structure and formation energy", "method": {"name": "r²SCAN", "program": "dft", "known_error": "On oxides and halides in our tests, it missed measured formation enthalpies by 0.07 eV per atom and volumes by 1% on average. Its competing phases and elements may have used any of our builds. Put on one zero, their energies agreed within 0.13 meV per atom in nine of ten, but about one magnetic run in fifty ended in another state."}, "notes": ["A learned potential took the relaxation's first steps, and DFT finished it. No distortion of lower symmetry was looked for, except any that an order of spins or orbitals brings, so the crystal may be unstable against one.", "The values with spin–orbit coupling rest on a further run, with no atom moved. All the others leave it out.", "The hull is built from a list of measured and predicted phases of these elements, in the same method. Most of those were relaxed by a learned potential and then loosely by DFT, which in a few left the potential's cell as it was.", "In our tests the cohesive energies of 22 transition metals missed by 0.4 eV per atom on average, and a compound carries its elements' errors in proportion.", "A label such as O1 counts that element's sites, in the structure's order.", "The formation energy is relative to fcc Sr (ferromagnetic in r²SCAN, unlike the real metal; the moments lower that metal by about 8 meV per Sr atom), fcc Pt, black P (measured enthalpies usually start from red P or else from white P, which lies higher) and O₂ molecules."], "caution": "Some of these results are doubtful; see the notes after them.", "structure": {"cell": {"a": 6.052, "b": 13.404, "c": 7.44}, "sites": [["Sr", "4a", 0, 0, 0], ["Pt", "4c", 0.25, 0.25, 0.25], ["P", "8h", 0, 0.1429, 0.5522], ["O", "4e", 0, 0.25, 0.6505], ["O", "8h", 0, 0.0629, 0.6898], ["O", "16j", 0.2128, 0.1402, 0.4369]], "relaxed_in": "r²SCAN", "before_relaxation": {"source": "a guess, made by putting other elements into another crystal's structure, and relaxing or resizing it with learned potentials", "space_group": "Pnma", "cell": {"a": 13.583, "b": 5.898, "c": 7.453}, "sites": [["Sr", "4c", 0.2433, 0.25, 0.2526], ["Pt", "4a", 0, 0, 0], ["P", "4c", 0.1168, 0.25, 0.7092], ["P", "4c", 0.4067, 0.25, 0.8181], ["O", "4c", 0.0158, 0.25, 0.5954], ["O", "4c", 0.2018, 0.25, 0.5834], ["O", "4c", 0.331, 0.25, 0.9613], ["O", "8d", 0.0993, 0.5317, 0.2027], ["O", "8d", 0.1156, 0.0336, 0.8275]]}}, "values": {"formation_energy_eV_per_atom": -2.326, "energy_above_hull_meV_per_atom": 3, "cohesive_energy_eV_per_atom": 5.43, "band_gap_eV": 0.98, "gap_is_direct": true, "least_direct_gap_eV": 0.98, "density_g_per_cm3": 5.03, "volume_Å3_per_atom": 13.72, "magnetic_order": "none", "formation_energy_with_spin_orbit_eV_per_atom": -2.325, "band_gap_with_spin_orbit_eV": 0.99, "least_direct_gap_with_spin_orbit_eV": 0.99, "dimensions_of_bonding": 3, "is_polar": false, "nearest_neighbours_Å": {"P–O": 1.48, "Pt–O": 2.04, "Sr–O": 2.46}, "neighbours": {"Sr": "6 O (2 at 2.46 and 4 at 2.60 Å) [SrO₆ octahedron, angles 84 to 96°; 4 more O at 3.44 Å]", "Pt": "4 O at 2.04 Å [PtO₄ square]", "P": "4 O (1 at 1.48, 2 at 1.55 and 1 at 1.61 Å)", "O1": "2 P at 1.61 Å (126° apart)", "O2": "1 P at 1.48 Å and 1 Sr at 2.46 Å", "O3": "1 P at 1.55 Å, 1 Pt at 2.04 Å (P–O–Pt 117°) and 1 Sr at 2.60 Å"}, "shortest_distances_of_other_pairs_Å": {"Pt–Pt": 3.03}, "lowest_mixture_of_other_formulas": [{"formula": "SrP2O6", "space_group": "P2_1/c", "share_of_atoms": 0.818, "formation_energy_eV_per_atom": -2.736, "structure_is_from": "the Materials Project"}, {"formula": "Pt3O4", "space_group": "Pm-3n", "share_of_atoms": 0.159, "formation_energy_eV_per_atom": -0.575, "structure_is_from": "the Materials Project"}, {"formula": "Pt", "share_of_atoms": 0.023}], "energy_above_that_mixture_meV_per_atom": 3}, "notes_on_the_results": {"notes": ["The crystal's relaxation began in space group Pnma with 44 atoms in the primitive cell, and ended within 0.03 Å of the higher symmetry of space group Imma.", "Through its 6 O, Sr shares corners with 4 Pt and 6 P. Through its 4 O, Pt shares corners with 4 Sr and 4 P. Through its 4 O, P shares corners with 3 Sr, 2 Pt and 1 P (P–O–P 126°).", "No other structure of this formula was found to lie lower.", "No moments survive from a start with parallel spins.", "The band gap is direct, at the zone-boundary point k = (0, 0.5, 0.5). The valence bands are as high at the zone-boundary point k = (0, 1, 0), to within 0.01 eV. Here k is in the reciprocal axes of the conventional cell.", "In our tests on compounds of Rh, Ir, Pd, Pt or Au with oxygen or a halogen, so narrow a gap in r²SCAN was typically 45 to 65% narrower than HSE06's, which may itself be too wide."]}, "run_times": {"relaxation_and_ground_state": ["The learned potential PET-MAD, first guess at the structure, which DFT may not use (44 atoms): 17 s on 4 vCPUs (AMD EPYC).", "r²SCAN single point (44 atoms, 18 k-points, spin-polarised): 14 s on 16 vCPUs (AMD EPYC).", "r²SCAN single point, 3 runs (22 atoms): from 16 s (48 k-points) to 21 s (32 k-points, spin-polarised) on 4 vCPUs (AMD EPYC), summing to 57 s.", "r²SCAN relaxation, 4 runs: from 8 s (22 atoms, 72 k-points, 2 steps) to 31 s (44 atoms, 36 k-points, 6 steps) on 16 vCPUs (AMD EPYC), summing to 90 s.", "r²SCAN single point with band energies, 2 runs (22 atoms, 75 k-points): 9 s (bands at 21 k-points) and 18 s (bands at 97 k-points) on 16 vCPUs (AMD EPYC).", "r²SCAN+SOC single point with band energies (22 atoms, 48 k-points, bands at 9 k-points): 16 s on 16 vCPUs (AMD EPYC).", "Together these used 44 vCPU-minutes."]}}